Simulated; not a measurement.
{"formula": "C4H6N2O", "space_group": "C2/c", "property": "Bader charges", "method": {"name": "r²SCAN+rVV10, with Bader's analysis of the density", "program": "our DFT code", "known_error": "In our tests on over 100 crystals, our DFT code's and VASP's mean charges of an element differed by 0.01 e in the median, and by about 0.3 e at most, in perchlorates, where our DFT code's match a calculation with all the electrons."}, "notes": ["Sites are numbered by element in the order of the structure's list, and are given only where an element's atoms differ by 0.05 e or more.", "A Bader charge is not an oxidation state: in a salt it's usually smaller, and in an alloy it also counts how the atoms share the space.", "Our own script averages the atoms' charges, and gives any maximum of the density on a bond between two like atoms of a non-metal or metalloid to those atoms.", "The remaining notes are on the crystal's structure and ground state.", "In a crystal of molecules, the gap in r²SCAN+rVV10 was typically 35 to 45% narrower than by G₀W₀ in our tests."], "values": {"mean_charges_e": {"C": 0.6, "H": 0.25, "O": -1.19, "N": -1.34}, "charges_of_unlike_sites_e": {"C1": 0.53, "C2": 0.44, "C3": 1.07, "C4": 0.35, "H1": 0.04, "H2": 0.63, "H3": 0.03, "H4": 0.13, "H5": 0.53, "H6": 0.14, "N1": -1.3, "N2": -1.38}, "mean_basin_volumes_Å3": {"C": 9.2, "H": 5.0, "O": 15.7, "N": 15.1}}, "structure": {"cell": {"a": 13.871, "b": 6.988, "c": 11.411, "beta": 125.31}, "sites": [["C", "8f", 0.059, 0.2276, 0.4283], ["C", "8f", 0.1094, 0.2962, 0.5763], ["C", "8f", 0.1349, 0.3145, 0.781], ["C", "8f", 0.2092, 0.4039, 0.6642], ["H", "8f", 0.0377, 0.2294, 0.1365], ["H", "8f", 0.035, 0.0576, 0.8968], ["H", "8f", 0.0875, 0.3222, 0.3774], ["H", "8f", 0.1247, 0.3006, 0.8674], ["H", "8f", 0.2086, 0.0237, 0.1122], ["H", "8f", 0.2292, 0.0327, 0.3533], ["O", "8f", 0.1, 0.0381, 0.4309], ["N", "8f", 0.0641, 0.2397, 0.6512], ["N", "8f", 0.2234, 0.4143, 0.7933]], "relaxed_in": "r²SCAN+rVV10", "starting_structure": "a measured one from the Crystallography Open Database"}, "ground_state": {"method": "r²SCAN+rVV10", "program": "our DFT code", "energy_above_hull_meV_per_atom": 193, "magnetic_order": "none"}, "notes_on_the_results": {"notes": ["The remaining notes are on the crystal's structure and ground state.", "Its volume ends 5% smaller than in the measured structure from which it began. The calculation leaves out thermal and zero-point expansion."]}, "run_times": {"this_property": ["Our DFT code, r²SCAN+rVV10 single point with Bader charges (52 atoms, 100 k-points): 20 s on 16 vCPUs (Intel Xeon)."]}}